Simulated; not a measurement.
{"material": "Sb(0001) on YF₃(010) (β-YF₃ structure)", "family": "metal films on oxides and halides", "design": {"metal": "Sb(0001)", "substrate": "YF3(010)"}, "interface": "Sb(0001) on YF₃(010) (β-YF₃ structure)", "metal_structure": "α-arsenic", "model": "A clean film on a clean face, at 0 K. It is strained to a common cell with at least six of its atoms to a layer, and never to a smaller one or a multiple of that, even where the two lattices match, so it usually meets the face at many different sites. The work of adhesion is the work to part them, or twice the metal's surface energy if that is less. The contact angle follows from it by the Young–Dupré equation.", "method": "r²SCAN+rVV10 with PAW at 450 eV, in the DFT code. The learned potential PET-MAD searched for the face's reconstruction and the film's placing, and DFT relaxed the lowest that it found, with the ceramic's lower half held and the film's outer layers rigid. There is no dipole correction. Each material's crystal and surface energy, and an insulator's band edges, were calculated once beforehand, and aren't among this design's timed runs.", "check_against_measurements": {"summary": "The work of adhesion was compared with published wetting, mostly read at second hand (Harding 1970, Ogino 1973, Li 1992, Gladkikh 2015, and others). Nearly all is of liquid drops, whose works were divided by 0.78, the median ratio of the liquids' measured tensions to the calculated surface energies. On 46 pairs, changes were 0.73 J/m² off, against 0.84 for predicting none, but changes of substrate alone were no better than predicting none, and Fe, Co and Ni on silica came out about 1 J/m² too low. So the least change is supported only for a change of metal. A single contact angle, fitted to all pairs, does better, at 0.60. Pairs that reacted in the laboratory were left out, though some are allowed here, such as Ti on MgO. The angle was not scored, and the height and the barrier are unchecked. Three pairs that were found later, on Y₂O₃ and BaTiO₃, were missed by 0.4 to 0.6 J/m², and leave those figures nearly as they are. Only 16 of the listed crystals were compared, so the rest are unchecked, as are films of Sb, Bi and compounds.", "properties": {"work of adhesion": {"bar": "missed, with an error in a change of 0.73 J/m² where at most 0.45 was allowed, and 73% of signs right where 80% were needed", "least_change_taken_as_resolved": "0.8 J/m²"}}, "failed": {"a work of adhesion's change between two substrates": "an error in a change of 0.68 J/m², against a bar of 0.45 and 0.60 for predicting no change"}}, "work_of_adhesion_J_per_m2": 0.24, "work_to_part_J_per_m2": 0.24, "work_to_part_before_sides_relax_J_per_m2": 0.25, "work_to_part_by_PET_MAD_J_per_m2": 0.14, "given_back_as_sides_relax_J_per_m2": {"film": 0.0, "ceramic": 0.01}, "contact_angle_degrees": 102, "metal_surface_energy_J_per_m2": 0.3, "ceramic_surface_energy_mean_of_both_faces_J_per_m2": 0.81, "first_layer_above_highest_ceramic_atom_angstrom": 2.81, "first_layer_to_nearest_ceramic_atom": {"Sb–F": {"least_angstrom": 3.22, "mean_angstrom": 3.38, "film_atoms": 7, "film_atoms_near_the_least": 6, "near_means_within_angstrom": 0.35}, "Sb–Y": {"least_angstrom": 4.07, "mean_angstrom": 4.28, "film_atoms": 7, "film_atoms_near_the_least": 6, "near_means_within_angstrom": 0.35}}, "in_the_top_angstrom_of_a_cell_of_the_bare_face": "2 F", "area_angstrom2": 110.7, "film_principal_strains": [0.033, -0.0565], "angle_as_laid_between_film_shortest_in_plane_bond_and_face_shortest_repeat_degrees": 0.0, "k_mesh": [6, 1, 1], "electron_barrier_with_HSE06_edges_eV": 3.95, "ceramic_HSE06_gap_on_its_mesh_eV": 10.32, "barrier_range_over_the_middle_atoms_eV": 0.08, "barrier_definition": "The bulk's HSE06 conduction edge, lined up on the electrostatic potential at the slab's middle atoms, less the slab's r²SCAN+rVV10 Fermi level. The range is the span of those atoms' line-ups. That span is between single sites of a thin, relaxed slab, and isn't the mean's error. In 173 test designs the innermost atoms alone moved the mean by at most about 0.25 eV.", "bulk_HSE06_and_r2SCAN_edges_seconds_on_16_CPUs": 31, "crystals": ["YF₃ is indexed in Pnma, with a = 6.364 Å, b = 6.838 Å, c = 4.347 Å, as DFT relaxed it. It started from the Crystallography Open Database's entry 4124705, which PET-MAD relaxed first.", "Sb is indexed in R-3m, with a = 4.328 Å, c = 11.344 Å, as DFT relaxed it. It started from the Crystallography Open Database's entry 9009655, which PET-MAD relaxed first."], "structure_relaxed_by_PET_MAD": {"cell_angstrom": [[4.347, 0.0, 0.0], [0.0, 25.457, 0.0], [0.0, 0.0, 35.957]], "elements": ["F", "F", "F", "F", "F", "F", "F", "F", "Y", "Y", "Y", "Y", "Y", "Y", "Y", "Y", "F", "F", "F", "F", "F", "F", "F", "F", "F", "F", "F", "F", "F", "F", "F", "F", "F", "F", "F", "F", "F", "F", "F", "F", "Y", "Y", "Y", "Y", "Y", "Y", "Y", "Y", "F", "F", "F", "F", "F", "F", "F", "F", "F", "F", "F", "F", "F", "F", "F", "F", "F", "F", "F", "F", "F", "F", "F", "F", "Y", "Y", "Y", "Y", "Y", "Y", "Y", "Y", "F", "F", "F", "F", "F", "F", "F", "F", "F", "F", "F", "F", "F", "F", "F", "F", "F", "F", "F", "F", "F", "F", "F", "F", "Y", "Y", "Y", "Y", "Y", "Y", "Y", "Y", "F", "F", "F", "F", "F", "F", "F", "F", "F", "F", "F", "F", "F", "F", "F", "F", "Sb", "Sb", "Sb", "Sb", "Sb", "Sb", "Sb", "Sb", "Sb", "Sb", "Sb", "Sb", "Sb", "Sb", "Sb", "Sb", "Sb", "Sb", "Sb", "Sb", "Sb", "Sb", "Sb", "Sb", "Sb", "Sb", "Sb", "Sb", "Sb", "Sb", "Sb", "Sb", "Sb", "Sb", "Sb", "Sb", "Sb", "Sb", "Sb", "Sb", "Sb", "Sb"], "positions_angstrom": [[3.74, 1.011, 5.5], [3.74, 7.376, 5.5], [3.74, 13.74, 5.5], [3.74, 20.104, 5.5], [2.777, 4.194, 5.5], [2.777, 10.558, 5.5], [2.777, 16.922, 5.5], [2.777, 23.287, 5.5], [3.997, 5.563, 6.757], [3.997, 11.927, 6.757], [3.997, 18.291, 6.757], [3.997, 24.656, 6.757], [2.52, 2.38, 6.757], [2.52, 8.745, 6.757], [2.52, 15.109, 6.757], [2.52, 21.474, 6.757], [0.452, 3.318, 6.714], [0.452, 9.683, 6.714], [0.452, 16.047, 6.714], [0.452, 22.411, 6.714], [1.718, 0.136, 6.714], [1.718, 6.5, 6.714], [1.718, 12.865, 6.714], [1.718, 19.229, 6.714], [2.73, 4.236, 8.074], [2.73, 10.6, 8.074], [2.73, 16.964, 8.074], [2.73, 23.329, 8.074], [3.788, 1.054, 8.074], [3.788, 7.418, 8.074], [3.788, 13.782, 8.074], [3.788, 20.147, 8.074], [1.644, 2.139, 8.891], [1.644, 8.503, 8.891], [1.644, 14.868, 8.891], [1.644, 21.232, 8.891], [0.527, 5.321, 8.892], [0.527, 11.685, 8.892], [0.527, 18.05, 8.892], [0.527, 24.414, 8.892], [0.281, 0.831, 10.19], [0.281, 7.196, 10.19], [0.281, 13.56, 10.19], [0.281, 19.924, 10.19], [1.89, 4.013, 10.19], [1.89, 10.378, 10.19], [1.89, 16.742, 10.19], [1.89, 23.106, 10.19], [3.969, 3.042, 10.198], [3.969, 9.407, 10.198], [3.969, 15.771, 10.198], [3.969, 22.136, 10.198], [2.55, 6.225, 10.198], [2.55, 12.589, 10.198], [2.55, 18.953, 10.198], [2.55, 25.318, 10.198], [0.514, 5.308, 11.468], [0.514, 11.672, 11.468], [0.514, 18.037, 11.468], [0.514, 24.401, 11.468], [1.66, 2.126, 11.468], [1.66, 8.49, 11.468], [1.66, 14.855, 11.468], [1.66, 21.219, 11.468], [3.843, 1.044, 12.373], [3.84, 7.413, 12.368], [3.84, 13.777, 12.376], [3.842, 20.137, 12.379], [2.679, 4.225, 12.368], [2.677, 10.592, 12.37], [2.681, 16.956, 12.379], [2.682, 23.319, 12.378], [4.073, 5.51, 13.614], [4.072, 11.877, 13.622], [4.08, 18.24, 13.635], [4.082, 24.603, 13.632], [2.443, 2.324, 13.624], [2.435, 8.693, 13.619], [2.438, 15.06, 13.632], [2.445, 21.422, 13.634], [0.371, 3.301, 13.645], [0.367, 9.666, 13.644], [0.373, 16.03, 13.653], [0.378, 22.395, 13.653], [1.804, 0.117, 13.648], [1.795, 6.484, 13.634], [1.797, 12.848, 13.646], [1.805, 19.21, 13.657], [2.696, 4.211, 14.944], [2.692, 10.567, 14.95], [2.704, 16.929, 14.965], [2.709, 23.303, 14.963], [3.821, 1.025, 14.956], [3.803, 7.386, 14.947], [3.809, 13.749, 14.962], [3.828, 20.118, 14.964], [1.625, 2.116, 15.786], [1.606, 8.471, 15.781], [1.614, 14.838, 15.802], [1.632, 21.215, 15.801], [0.542, 5.302, 15.771], [0.541, 11.656, 15.781], [0.554, 18.023, 15.806], [0.557, 24.401, 15.803], [0.337, 0.809, 17.091], [0.31, 7.158, 17.068], [0.324, 13.514, 17.082], [0.352, 19.893, 17.094], [1.833, 3.986, 17.06], [1.82, 10.328, 17.066], [1.835, 16.701, 17.1], [1.848, 23.086, 17.098], [3.902, 3.036, 17.144], [3.873, 9.378, 17.145], [3.888, 15.753, 17.176], [3.919, 22.141, 17.176], [2.585, 6.228, 17.168], [2.596, 12.576, 17.18], [2.632, 18.946, 17.17], [2.623, 25.327, 17.176], [0.533, 5.326, 18.344], [0.559, 11.653, 18.356], [0.622, 18.063, 18.402], [0.599, 24.463, 18.401], [1.594, 2.198, 18.379], [1.532, 8.521, 18.385], [1.54, 14.876, 18.399], [1.606, 21.268, 18.387], [6.2, 31.01, 21.138], [8.604, 27.351, 21.113], [6.769, 49.176, 21.122], [5.539, 38.315, 21.182], [8.02, 34.67, 21.14], [4.855, 45.546, 21.174], [7.37, 41.942, 21.138], [8.416, 29.8, 22.657], [6.486, 26.164, 22.649], [4.643, 48.001, 22.666], [7.773, 37.09, 22.701], [5.904, 33.456, 22.662], [7.095, 44.354, 22.702], [5.263, 40.754, 22.684], [7.962, 32.3, 25.166], [6.099, 28.664, 25.166], [4.236, 25.027, 25.166], [7.341, 39.574, 25.166], [5.478, 35.937, 25.166], [6.72, 46.848, 25.166], [4.857, 43.211, 25.166], [5.892, 31.088, 26.676], [8.376, 27.451, 26.676], [6.513, 49.272, 26.676], [5.271, 38.362, 26.676], [7.755, 34.725, 26.676], [4.65, 45.635, 26.676], [7.134, 41.998, 26.676], [8.169, 29.876, 28.947], [6.306, 26.239, 28.947], [4.443, 48.06, 28.947], [7.548, 37.15, 28.947], [5.685, 33.513, 28.947], [6.927, 44.423, 28.947], [5.064, 40.786, 28.947], [7.962, 32.3, 30.457], [6.099, 28.664, 30.457], [4.236, 25.027, 30.457], [7.341, 39.574, 30.457], [5.478, 35.937, 30.457], [6.72, 46.848, 30.457], [4.857, 43.211, 30.457]]}, "structure_relaxed_by_DFT": {"cell_angstrom": [[4.347, 0.0, 0.0], [0.0, 25.457, 0.0], [0.0, 0.0, 35.957]], "elements": ["F", "F", "F", "F", "F", "F", "F", "F", "Y", "Y", "Y", "Y", "Y", "Y", "Y", "Y", "F", "F", "F", "F", "F", "F", "F", "F", "F", "F", "F", "F", "F", "F", "F", "F", "F", "F", "F", "F", "F", "F", "F", "F", "Y", "Y", "Y", "Y", "Y", "Y", "Y", "Y", "F", "F", "F", "F", "F", "F", "F", "F", "F", "F", "F", "F", "F", "F", "F", "F", "F", "F", "F", "F", "F", "F", "F", "F", "Y", "Y", "Y", "Y", "Y", "Y", "Y", "Y", "F", "F", "F", "F", "F", "F", "F", "F", "F", "F", "F", "F", "F", "F", "F", "F", "F", "F", "F", "F", "F", "F", "F", "F", "Y", "Y", "Y", "Y", "Y", "Y", "Y", "Y", "F", "F", "F", "F", "F", "F", "F", "F", "F", "F", "F", "F", "F", "F", "F", "F", "Sb", "Sb", "Sb", "Sb", "Sb", "Sb", "Sb", "Sb", "Sb", "Sb", "Sb", "Sb", "Sb", "Sb", "Sb", "Sb", "Sb", "Sb", "Sb", "Sb", "Sb", "Sb", "Sb", "Sb", "Sb", "Sb", "Sb", "Sb", "Sb", "Sb", "Sb", "Sb", "Sb", "Sb", "Sb", "Sb", "Sb", "Sb", "Sb", "Sb", "Sb", "Sb"], "positions_angstrom": [[3.74, 1.011, 5.5], [3.74, 7.376, 5.5], [3.74, 13.74, 5.5], [3.74, 20.104, 5.5], [2.777, 4.194, 5.5], [2.777, 10.558, 5.5], [2.777, 16.922, 5.5], [2.777, 23.287, 5.5], [3.997, 5.563, 6.757], [3.997, 11.927, 6.757], [3.997, 18.291, 6.757], [3.997, 24.656, 6.757], [2.52, 2.38, 6.757], [2.52, 8.745, 6.757], [2.52, 15.109, 6.757], [2.52, 21.474, 6.757], [0.452, 3.318, 6.714], [0.452, 9.683, 6.714], [0.452, 16.047, 6.714], [0.452, 22.411, 6.714], [1.718, 0.136, 6.714], [1.718, 6.5, 6.714], [1.718, 12.865, 6.714], [1.718, 19.229, 6.714], [2.73, 4.236, 8.074], [2.73, 10.6, 8.074], [2.73, 16.964, 8.074], [2.73, 23.329, 8.074], [3.788, 1.054, 8.074], [3.788, 7.418, 8.074], [3.788, 13.782, 8.074], [3.788, 20.147, 8.074], [1.644, 2.139, 8.891], [1.644, 8.503, 8.891], [1.644, 14.868, 8.891], [1.644, 21.232, 8.891], [0.527, 5.321, 8.892], [0.527, 11.685, 8.892], [0.527, 18.05, 8.892], [0.527, 24.414, 8.892], [0.281, 0.831, 10.19], [0.281, 7.196, 10.19], [0.281, 13.56, 10.19], [0.281, 19.924, 10.19], [1.89, 4.013, 10.19], [1.89, 10.378, 10.19], [1.89, 16.742, 10.19], [1.89, 23.106, 10.19], [3.969, 3.042, 10.198], [3.969, 9.407, 10.198], [3.969, 15.771, 10.198], [3.969, 22.136, 10.198], [2.55, 6.225, 10.198], [2.55, 12.589, 10.198], [2.55, 18.953, 10.198], [2.55, 25.318, 10.198], [0.514, 5.308, 11.468], [0.514, 11.672, 11.468], [0.514, 18.037, 11.468], [0.514, 24.401, 11.468], [1.66, 2.126, 11.468], [1.66, 8.49, 11.468], [1.66, 14.855, 11.468], [1.66, 21.219, 11.468], [3.839, 1.052, 12.339], [3.836, 7.422, 12.332], [3.836, 13.787, 12.339], [3.839, 20.146, 12.347], [2.68, 4.236, 12.333], [2.679, 10.604, 12.333], [2.684, 16.968, 12.344], [2.685, 23.328, 12.345], [4.061, 5.529, 13.601], [4.06, 11.896, 13.607], [4.071, 18.26, 13.627], [4.072, 24.621, 13.621], [2.456, 2.344, 13.611], [2.449, 8.712, 13.605], [2.452, 15.081, 13.618], [2.459, 21.441, 13.626], [0.374, 3.317, 13.601], [0.37, 9.683, 13.599], [0.378, 16.048, 13.612], [0.381, 22.411, 13.614], [1.8, 0.135, 13.607], [1.791, 6.503, 13.593], [1.793, 12.868, 13.603], [1.802, 19.229, 13.618], [2.698, 4.226, 14.904], [2.695, 10.583, 14.906], [2.709, 16.947, 14.926], [2.712, 23.318, 14.927], [3.818, 1.039, 14.916], [3.802, 7.401, 14.904], [3.81, 13.764, 14.917], [3.826, 20.131, 14.93], [1.619, 2.128, 15.725], [1.601, 8.481, 15.718], [1.612, 14.848, 15.738], [1.628, 21.224, 15.747], [0.549, 5.309, 15.708], [0.551, 11.664, 15.716], [0.568, 18.036, 15.753], [0.565, 24.409, 15.745], [0.342, 0.813, 17.058], [0.312, 7.159, 17.029], [0.331, 13.514, 17.043], [0.362, 19.894, 17.074], [1.832, 3.989, 17.03], [1.818, 10.326, 17.032], [1.84, 16.699, 17.071], [1.852, 23.091, 17.072], [3.91, 3.041, 17.074], [3.876, 9.38, 17.064], [3.894, 15.751, 17.1], [3.927, 22.142, 17.116], [2.581, 6.23, 17.089], [2.598, 12.575, 17.103], [2.638, 18.949, 17.118], [2.62, 25.332, 17.105], [0.511, 5.324, 18.256], [0.543, 11.651, 18.267], [0.613, 18.054, 18.324], [0.578, 24.461, 18.315], [1.621, 2.187, 18.291], [1.546, 8.513, 18.298], [1.56, 14.864, 18.309], [1.634, 21.267, 18.305], [6.221, 31.005, 21.16], [8.606, 27.36, 21.108], [6.793, 49.173, 21.085], [5.543, 38.304, 21.193], [8.028, 34.661, 21.137], [4.85, 45.545, 21.14], [7.378, 41.933, 21.124], [8.444, 29.781, 22.674], [6.504, 26.141, 22.629], [4.672, 47.989, 22.633], [7.789, 37.071, 22.71], [5.928, 33.444, 22.672], [7.103, 44.344, 22.677], [5.278, 40.742, 22.679], [7.954, 32.304, 25.089], [6.091, 28.668, 25.089], [4.228, 25.031, 25.089], [7.333, 39.578, 25.089], [5.47, 35.941, 25.089], [6.712, 46.851, 25.089], [4.849, 43.215, 25.089], [5.884, 31.092, 26.6], [8.368, 27.455, 26.6], [6.505, 49.276, 26.6], [5.263, 38.366, 26.6], [7.747, 34.729, 26.6], [4.642, 45.639, 26.6], [7.126, 42.002, 26.6], [8.161, 29.88, 28.871], [6.298, 26.243, 28.871], [4.435, 48.064, 28.871], [7.54, 37.153, 28.871], [5.677, 33.517, 28.871], [6.919, 44.427, 28.871], [5.056, 40.79, 28.871], [7.954, 32.304, 30.381], [6.091, 28.668, 30.381], [4.228, 25.031, 30.381], [7.333, 39.578, 30.381], [5.47, 35.941, 30.381], [6.712, 46.851, 30.381], [4.849, 43.215, 30.381]]}, "run_times": ["search of a film's placings with PET-MAD (170 atoms): 177 s on 16 vCPUs (AMD EPYC).", "r²SCAN+rVV10 relaxation of a slab, 5 runs (42 to 170 atoms): 62 to 986 s each on 16 vCPUs (AMD EPYC, Intel Xeon).", "r²SCAN+rVV10 levels of a slab (170 atoms): 122 s on 16 vCPUs (AMD EPYC)."]}